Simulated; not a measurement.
{"formula": "TeSe5", "space_group": "C2", "property": "point defect", "of": {"defect": "F on Se's site", "site": ["Se", "4c", 0.1149, 0.6164, 0.824]}, "method": {"name": "r²SCAN+rVV10 supercell at one k-point, searched from several starting structures in PBEsol, corrected for its size, and set against HSE06's band edges", "program": "VASP 6.6.1, with our DFT code for the band edges and the permittivity, and pydefect 0.10.1 for the correction", "known_error": "Twenty donors' levels were 0.15 eV from measured ones on average, but the seven deeper than 0.1 eV were 0.4 off and the worst 1.4; formation energies were 0.5 eV off for Schottky and Frenkel pairs, nearly all in halides, and a like calculation of neutral oxygen vacancies was 0.8 eV off."}, "notes": ["F₂ is taken as no richer than at 1000 K and 1 bar, and all else is at 0 K.", "Only the nearest neighbours are listed, so longer bonds may be left out.", "The remaining notes are on the crystal's structure and ground state.", "Without spin–orbit coupling, a narrow gap in r²SCAN+rVV10 of a compound of Sb, Te, Hg or Tl can be too wide as well as too narrow."], "structure": {"cell": {"a": 7.542, "b": 4.278, "c": 10.382, "beta": 90.66}, "sites": [["Te", "2a", 0, 0, 0], ["Se", "2b", 0, 0.9516, 0.5], ["Se", "4c", 0.1146, 0.6126, 0.3391], ["Se", "4c", 0.1149, 0.6164, 0.824]], "relaxed_in": "r²SCAN+rVV10", "starting_structure": "a calculated one, made by putting other elements into a structure from the Materials Project or the Crystallography Open Database and relaxing it with the learned potential PET-OMat"}, "values": {"host_band_gap_eV": 1.38, "stable_charges": [1, 0, -1], "transition_levels": [{"charges": "+1/0", "above_valence_band_eV": 0.32, "below_conduction_band_eV": 1.06}, {"charges": "0/-1", "above_valence_band_eV": 0.8, "below_conduction_band_eV": 0.58}], "formation_energy_with_fermi_level_at_valence_band_top_eV": {"+1": 0.95, "0": 1.27, "-1": 2.08}, "formation_energy_with_fermi_level_in_mid_gap_eV": 1.27, "growth_for_these_energies": {"favours_the_defect": "most", "chemical_potentials_from_elements_at_0_K_eV": {"F": -2.83, "Se": 0.0}, "in_equilibrium_with": ["elemental Se", "solid TeSe₂ from the Materials Project", "solid TeF₄ from the Materials Project"]}, "unpaired_electrons": {"+1": 0, "0": 1, "-1": 0}, "capture_of_a_carrier": {"charge_before": -1, "captures": "hole", "zero_phonon_line_eV": 0.8, "relaxation_energy_eV": 0.25, "mean_phonon_energy_meV": 14, "huang_rhys_factor": 18.1, "classical_barrier_to_nonradiative_capture_eV": 0.31, "emission_peak_if_radiative_eV": 0.55, "emission_width_at_300_K_eV": 0.27}}, "ground_state": {"method": "r²SCAN+rVV10", "program": "our DFT code", "energy_above_hull_meV_per_atom": 1, "magnetic_order": "none"}, "notes_on_the_results": {"notes": ["Charges from +1 to −1 were calculated, in a supercell of 48 atoms whose images lie 11.4 Å apart. There, at one mean-value k-point, away from Γ, VASP relaxed 13 defect structures with PBEsol, and then, with r²SCAN+rVV10, the best at each charge that the defect held. A relaxation stops, often at its first step in the second functional, once it is predicted to gain under 4 meV more in the first or 8 meV in the second, and that gain is counted. One that runs out of steps may have up to 50 meV left. The size correction (after Kumagai and Oba) uses a static permittivity of 12.1 to 19.0 by axis. Of three sites it is on the one that is lowest at a charge of +1, by 0.06 and 0.40 eV in PBEsol. Its other charges were started only there, and on another site its levels may differ. Of the five sites that Se has, only three were calculated.", "Aligned by the mean electrostatic potential, HSE06's valence-band top lies 0.20 eV below r²SCAN+rVV10's, and its conduction-band bottom 0.27 eV above r²SCAN+rVV10's, whose gap is 0.90 eV with the supercell's settings. These values leave out spin–orbit coupling, which narrows the ground state's gap by 0.03 eV. Unless it is said below, a deep level stays put while those edges move, so its depth changes by that edge's shift.", "At a charge of +1, it has 1 Te at 2.00 Å, where Se had 1 Se at 2.41 Å and 1 Te at 2.61 Å (of which 1 Se is now 3.12 Å away), and lies 0.8 Å off the site, and one Se atom has moved 0.7 Å away from the defect's site. At a charge of 0, with one unpaired electron and 55% of the atoms' spin on one Se, it has 1 Te at 1.99 Å, where Se had 1 Se at 2.41 Å and 1 Te at 2.61 Å (of which 1 Se is now 3.05 Å away), and lies 0.8 Å off the site. At a charge of −1, it has 1 Te at 1.98 Å, where Se had 1 Se at 2.41 Å and 1 Te at 2.61 Å (of which 1 Se is now 3.12 Å away), and lies 0.9 Å off the site.", "These energies put the crystal 1 meV per atom above its competing phases of other formulas, which is within the functional's error, so it is taken as level with them, which narrows the chemical potentials' range or fixes them.", "At a charge of −1 the defect can capture a hole from the valence-band top, which frees 0.80 eV. The atoms then move, by 6.2 amu^½ Å in mass-weighted distance, and give 0.25 eV to phonons, so the emission peaks at 0.55 eV. By the forces that set off that motion, the phonons' mean energy is 14 meV, and so the Huang–Rhys factor is 18. That makes the band 0.14 eV wide at half its height in the cold, and 0.27 eV at 300 K. The two states' parabolas cross 0.31 eV up, which is the classical barrier to capture without light. Any error in HSE06's gap passes into these energies. Stiff modes rule the phonons' mean energy, so the Huang–Rhys factor is a lower bound. In our tests in GaN, this method's emission peaks were 0.15 to 0.9 eV too low.", "The remaining notes are on the crystal's structure and ground state.", "The crystal's relaxation began in space group P1 with 6 atoms in the primitive cell, and ended within 0.03 Å of the higher symmetry of space group C2."]}, "run_times": {"this_property": ["Our DFT code, r²SCAN single point, 2 runs (6 atoms): 14 s (60 k-points) and 28 s (252 k-points) on 4 vCPUs (Intel Xeon).", "Our DFT code, r²SCAN single point with band energies, 5 runs (6 atoms): from 8 s (60 k-points, bands at 15 k-points) to 53 s (60 k-points, bands at 166 k-points) on 4 vCPUs, summing to 2.1 min.", "Our DFT code, HSE06 single point with band energies (6 atoms, 96 k-points, bands at 7 k-points): 2.3 min on 16 vCPUs (Intel Xeon).", "Our DFT code, r²SCAN DFPT Γ-point phonons, permittivity and Born charges with their ground state (6 atoms, 168 k-points, 1,014-point k-mesh for the density and further k-points of its own for the field's response): 5.0 min on 16 vCPUs (Intel Xeon).", "pydefect, finite-size charge corrections, 13 runs: 2 to 4 s each on 4 vCPUs (AMD EPYC), summing to 33 s.", "Its runs, timed or not, include those on the perfect crystal, and any on an element, but not those behind its hull of competing phases."]}}